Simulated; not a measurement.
{"formula": "NaLi2Cu2O4", "space_group": "C2/m", "property": "magnetic ground state among collinear orders", "method": {"name": "r²SCAN", "program": "dft", "known_error": "On insulators without a U in our tests, it told rightly whether a magnet has a net moment or is an antiferromagnet in 124 of 135, missed measured ordered moments by 0.4 μB on average, and gave an order to 9 of 22 that really have none. Its competing phases and elements may have used any of our builds. Put on one zero, their energies agreed within 0.13 meV per atom in nine of ten, but about one magnetic run in fifty ended in another state."}, "notes": ["The moments are spins alone, and a site's is that within a sphere whose radius is about 0.4 of its atom's shortest bond.", "A label such as O1 counts that element's sites, in the structure's order."], "caution": "Some of these results are doubtful; see the notes after them.", "structure": {"cell": {"a": 10.189, "b": 2.8, "c": 7.537, "beta": 118.93}, "sites": [["Na", "2a", 0, 0, 0], ["Li", "4i", 0.3601, 0, 0.617], ["Cu", "4i", 0.1602, 0, 0.7498], ["O", "4i", 0.2465, 0, 0.3202], ["O", "4i", 0.4344, 0, 0.1916]], "relaxed_in": "r²SCAN", "starting_structure": "a calculated one, made by putting other elements into a structure from the Materials Project or the Crystallography Open Database and relaxing it with the learned potential PET-OMat"}, "values": {"magnetic_order": "antiferromagnetic", "kind_of_order_is_decided_in_this_method": false, "net_moment_μB_per_formula_unit": 0.0, "site_moments_μB": {"Cu": [0.61, -0.61, 0.0], "O1": [0.09, -0.09], "O2": [0.1, -0.1]}, "list_of_orders_from_another_structure_or_filling": [{"order": "parallel spins", "energy_meV_per_magnetic_atom": 0}, {"order": "spins opposed in none of the Cu–Cu pairs at 2.79 Å, 2/3 at 3.59 Å, none at 4.55 Å and none at 5.12 Å", "energy_meV_per_magnetic_atom": 0.4}, {"order": "spins opposed in none of the Cu–Cu pairs at 2.79 Å, 2/3 at 3.59 Å, none at 4.55 Å and all at 5.12 Å", "energy_meV_per_magnetic_atom": 6.5}, {"order": "spins opposed in none of the Cu–Cu pairs at 2.79 Å, all at 3.59 Å, all at 4.55 Å and all at 5.12 Å", "energy_meV_per_magnetic_atom": 7.0}, {"order": "spins opposed in all of the Cu–Cu pairs at 2.79 Å, 2/3 at 3.59 Å, none at 4.55 Å and half at 5.12 Å", "energy_meV_per_magnetic_atom": 47}]}, "ground_state": {"method": "r²SCAN", "program": "dft", "energy_above_hull_meV_per_atom": 0}, "notes_on_the_results": {"notes": ["By their coarse meshes of k-points, the list's energies can be several meV off.", "The runs in the list of orders had another structure, spin state or filling of the orbitals than the ground state, so their energies don't measure the coupling of its spins.", "The magnetic order is undecided, since the lowest states are too close to rank with confidence. One of them has a net moment of 1.0 μB per formula unit, and the values are for another. Spins are opposed in all of the Cu–Cu pairs at 3.59 Å and in half at 4.56 Å.", "This is the lowest state found from 15 collinear starts. The list's distances and energies, per magnetic atom, are from rougher runs with fewer k-points, on the structure to which parallel spins first relaxed. The order that ends lowest has all at 3.59 Å, half at 4.55 Å and all at 5.12 Å opposed. With the two compared states relaxed and with the full k-points, this state lies 2.0 meV per magnetic atom below parallel spins. The list leaves out further states, from +7.2 up. The atoms that count as magnetic here are half of the Cu.", "Parallel spins gain 12.5 meV per magnetic atom when they are relaxed from this order's own structure. The comparison of the orders is with that state, on a finer k-mesh than the other final runs', on whose own mesh it lies 1.9 meV per magnetic atom above this one.", "In its magnetic order, a distortion shifts atoms by up to 0.06 Å, which is averaged out in the structure that is given. Before that averaging, half of Cu has 4 O (2 at 1.91 and 2 at 1.95 Å) and half has 4 O (2 at 1.83 and 2 at 1.86 Å).", "Without a U, the gap in r²SCAN of a compound with moments on an open d shell can be several times too narrow."]}}